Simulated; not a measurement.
{"formula": "Sc6ZrSe8", "space_group": "Fm-3m", "property": "relaxed structure and formation energy", "method": {"name": "r²SCAN", "program": "dft", "known_error": "On compounds other than oxides and halides in our tests, it missed measured formation enthalpies by 0.06 eV per atom and volumes by 1.6% on average. Its competing phases and elements may have used any of our builds. Put on one zero, their energies agreed within 0.13 meV per atom in nine of ten, but about one magnetic run in fifty ended in another state."}, "notes": ["A learned potential took the relaxation's first steps, and DFT finished it. No distortion of lower symmetry was looked for, except any that an order of spins or orbitals brings, so the crystal may be unstable against one.", "The hull is built from a list of measured and predicted phases of these elements, in the same method. Most of those were relaxed by a learned potential and then loosely by DFT, which in a few left the potential's cell as it was.", "In our tests the cohesive energies of 22 transition metals missed by 0.4 eV per atom on average, and a compound carries its elements' errors in proportion.", "The states at the Fermi level are averaged over about 0.1 eV.", "A label such as Se1 counts that element's sites, in the structure's order.", "Our list of phases has no other structure of this formula, so none was compared."], "caution": "Some of these results are doubtful; see the notes after them.", "structure": {"cell": {"a": 10.856}, "sites": [["Sc", "24d", 0, 0.25, 0.25], ["Zr", "4a", 0, 0, 0], ["Se", "8c", 0.25, 0.25, 0.25], ["Se", "24e", 0.2549, 0, 0]], "relaxed_in": "r²SCAN", "before_relaxation": {"source": "a calculated one from the Alexandria database", "space_group": "Fm-3m", "cell": {"a": 10.882}, "sites": [["Sc", "24d", 0, 0.25, 0.25], ["Zr", "4a", 0, 0, 0], ["Se", "8c", 0.25, 0.25, 0.25], ["Se", "24e", 0.2563, 0, 0]]}}, "values": {"formation_energy_eV_per_atom": -1.828, "energy_above_hull_meV_per_atom": 47, "cohesive_energy_eV_per_atom": 5.17, "band_gap_eV": 0.0, "states_at_fermi_level_per_eV_per_atom": 0.55, "unenhanced_sommerfeld_coefficient_mJ_per_K2_per_mol_of_atoms": 1.3, "density_g_per_cm3": 5.15, "volume_Å3_per_atom": 21.33, "magnetic_order": "antiferromagnetic", "kind_of_order_is_decided_in_this_method": true, "net_moment_μB_per_formula_unit": 0.0, "dimensions_of_bonding": 3, "is_polar": false, "nearest_neighbours_Å": {"Sc–Se": 2.71, "Zr–Se": 2.77}, "neighbours": {"Sc": "6 Se at 2.71 Å [ScSe₆ octahedron]", "Zr": "6 Se at 2.77 Å [ZrSe₆ octahedron]", "Se1": "6 Sc at 2.71 Å", "Se2": "4 Sc at 2.71 Å and 1 Zr at 2.77 Å"}, "shortest_distances_of_other_pairs_Å": {"Sc–Sc": 3.84, "Sc–Zr": 3.84}, "lowest_mixture_of_other_formulas": [{"formula": "Sc5Se6", "space_group": "C2/m", "share_of_atoms": 0.733, "formation_energy_eV_per_atom": -1.941, "structure_is_from": "Alexandria"}, {"formula": "ScSe", "space_group": "P6_3/mmc", "share_of_atoms": 0.133, "formation_energy_eV_per_atom": -1.836, "structure_is_by_analogy": true}, {"formula": "ZrSe", "space_group": "P-6m2", "share_of_atoms": 0.133, "formation_energy_eV_per_atom": -1.554, "structure_is_from": "the Materials Project"}], "energy_above_that_mixture_meV_per_atom": 47}, "notes_on_the_results": {"notes": ["Through its 6 Se, Sc shares edges with 8 Sc and 2 Zr, and corners with 6 Sc (Sc–Se–Sc 178 to 180°). Through its 6 Se, Zr shares edges with 12 Sc.", "The formation energy is relative to hcp Sc (ferromagnetic in r²SCAN, unlike the real metal; the moments lower that metal by about 40 meV per Sc atom), ω-Zr (lower in r²SCAN than its usual form) and trigonal Se.", "The ScSe in the mixture lies 33 meV per atom below a measured form, which is in space group Fm-3m (COD 1537916).", "Only some starts reach its moments, and DFT often gives such a metal moments that the real one lacks, so this one's may not be real."]}, "run_times": {"relaxation_and_ground_state": ["The learned potential PET-MAD, first guess at the structure, which DFT may not use (15 atoms): 14 s on 4 vCPUs (AMD EPYC).", "r²SCAN single point, 8 runs (15 atoms): from 8 s (5×5×5 k-mesh, light settings) to 18 s (432 k-points) on 4 vCPUs (AMD EPYC), summing to 96 s.", "r²SCAN single point, 6 runs (30 atoms, spin-polarised): from 12 s (36 k-points, light settings) to 42 s (216 k-points) on 16 vCPUs (AMD EPYC), summing to 2.2 min.", "r²SCAN relaxation, 5 runs: from 8 s (15 atoms, 5×5×5 k-mesh, 5 steps) to 1.8 min (30 atoms, 150 k-points, spin-polarised, 4 steps) on 16 vCPUs (AMD EPYC), summing to 4.7 min.", "r²SCAN single point with band energies (30 atoms, 216 k-points, bands at 61 k-points, spin-polarised): 1.7 min on 16 vCPUs (AMD EPYC).", "Together these used 2.4 vCPU-hours."]}}